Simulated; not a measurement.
{"formula": "LiFe6Ge4", "space_group": "R-3m", "property": "surface energy and work function", "of": {"face": "(1 0 -1 1)", "termination": "half a plane of Li, with FeGe at 0.50 Å beneath it as cut"}, "method": {"name": "r²SCAN on a slab", "program": "dft", "known_error": "In our r²SCAN tests on four faces of Fe and Ni, work functions were 0.25 to 1.0 eV too low, and Fe's mean surface energy matched measurement; other magnets' are untested."}, "notes": ["The slab was started in the crystal's magnetic order, and no other was tried at the face.", "The surface stress is rough: in our test on one face of a metal, it went from 0.8 to 1.9 N/m with the mesh and the thickness.", "The moments are sizes, for each element's outermost atoms, however deep those lie. Each is within a sphere whose radius is about 0.4 of its atom's shortest bond, so a change in that bond at the face changes the value by that alone.", "The cut leaves half of one plane on each side, and a face that ends in a whole plane can have very different values.", "The cut breaks 23.6 Fe–Ge (2.51 to 2.56 Å), 11.8 Fe–Fe (2.57 Å) and 11.8 Li–Ge (2.50 to 2.91 Å) bonds per nm², for the two new faces together.", "The slab is bare and stoichiometric. A learned potential (PET-OMat) chose its cut and starting positions, from which r²SCAN relaxed it. A reconstruction may have been missed, and no other thickness was tried.", "The remaining notes are on the crystal's structure and ground state.", "r²SCAN can give a metal moments that are too large, or that the real one lacks, and can choose the wrong order."], "structure": {"cell": {"a": 5.043, "c": 19.687}, "sites": [["Li", "3a", 0, 0, 0], ["Fe", "18h", 0.1698, 0.8302, 0.2298], ["Ge", "6c", 0, 0, 0.1269], ["Ge", "6c", 0, 0, 0.3328]], "relaxed_in": "r²SCAN", "starting_structure": "a measured one from the Crystallography Open Database", "slab": {"atoms": 66, "thickness_A": 12.8, "surface_cell": {"a": 5.04, "b": 13.44, "gamma": 90.0}}}, "values": {"surface_energy_J_per_m2": 1.32, "work_function_eV": 4.18, "tensile_surface_stress_averaged_over_directions_N_per_m": 1.8, "outer_atoms_move_out_from_slab_middle_A": {"Li": -0.15}, "moment_within_spheres_of_topmost_atoms_μB": {"Fe": 2.84}, "their_moment_within_spheres_in_the_crystal_μB": {"Fe": 2.58}}, "ground_state": {"method": "r²SCAN", "program": "dft", "energy_above_hull_meV_per_atom": 0, "magnetic_order": "antiferromagnetic"}, "notes_on_the_results": {"notes": ["Another cut of this face gives 1.32 J/m², as the mean of its two sides."]}, "run_times": {"this_property": ["The learned potential PET-OMat, first guess at the structure, which DFT may not use (22 atoms): 8 s on 4 vCPUs (Intel Xeon).", "The learned potential PET-OMat, screening and relaxations of candidate slabs, 3 runs (at most 96 atoms): from 43 s (1 face) to 3.1 min (7 faces) on 16 vCPUs, summing to 5.4 min.", "r²SCAN relaxation in a fixed cell, 4 runs (spin-polarised, cell with vacuum): from 33 s (22 atoms, 64 k-points, 5 steps) to 4.8 min (66 atoms, 24 k-points, 5 steps) on 16 vCPUs, summing to 12 min.", "r²SCAN single point, 4 runs (spin-polarised, cell with vacuum): from 28 s (22 atoms, 121 k-points) to 3.6 min (66 atoms, 44 k-points) on 16 vCPUs, summing to 10 min.", "r²SCAN single point (22 atoms, 605 k-points, spin-polarised): 2.0 min on 4 vCPUs (AMD EPYC 9R45).", "r²SCAN single point, 3 runs (spin-polarised): from 8 s (66 atoms, 55 k-points, cell with vacuum) to 9 s (22 atoms, 880 k-points) on one H100 GPU, summing to 24 s.", "r²SCAN relaxation in a fixed cell (66 atoms, 24 k-points, spin-polarised, cell with vacuum, 5 steps): 8 s on one H100 GPU.", "Together these used 7.6 vCPU-hours and 33 s of an H100.", "These runs were for 5 cuts of its faces together."]}}